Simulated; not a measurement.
{"formula": "CuBSeS", "space_group": "Cc", "property": "point defect", "of": {"defect": "Mn on Cu's site"}, "method": {"name": "r²SCAN supercell at one k-point, searched from several starting structures in PBEsol, corrected for its size, and set against HSE06's band edges", "program": "VASP 6.6.1, with our DFT code for the band edges and the permittivity, and pydefect 0.10.1 for the correction", "known_error": "Twenty-nine levels of Ti to Cu, nearly all in tetrahedral semiconductors, were 0.2 eV from measured ones on average, but both in gaps of over 3.5 eV were 0.8 too high; formation energies were 0.5 eV off for Schottky and Frenkel pairs, nearly all in halides, and a like calculation of neutral oxygen vacancies was 0.8 eV off."}, "notes": ["Charges from +4 to −4 were calculated, in a supercell of 64 atoms whose images lie 10.3 Å apart. There, at one mean-value k-point, away from Γ, VASP relaxed 52 defect structures with PBEsol, and then, with r²SCAN, the best at each charge that the defect held. A relaxation stops, often at its first step in the second functional, once it is predicted to gain under 4 meV more in the first or 8 meV in the second, and that gain is counted. One that runs out of steps may have up to 50 meV left. The size correction (after Kumagai and Oba) uses a static permittivity of 9.3 to 9.8 by axis.", "The remaining notes are on the crystal's structure and ground state.", "r²SCAN puts Cu's and Ag's filled d levels too high, so such a compound's gap is typically 0.6 to 1.1 eV too narrow, and can close."], "caution": "Some of these results are doubtful; see the notes after them.", "values": {"host_band_gap_eV": 2.37, "stable_charges": null, "transition_levels": [{"charges": "+1/0", "above_valence_band_eV": 1.72, "below_conduction_band_eV": 0.66}, {"charges": "0/-2", "above_valence_band_eV": null, "below_conduction_band_eV": null}, {"charges": "-2/-3", "above_valence_band_eV": null, "below_conduction_band_eV": null}], "formation_energy_with_fermi_level_at_valence_band_top_eV": {"+1": 0.56, "0": 2.28, "-1": 4.85, "-2": null, "-3": null, "-4": null}, "formation_energy_with_fermi_level_in_mid_gap_eV": 1.75, "growth_for_these_energies": {"favours_the_defect": "most", "chemical_potentials_from_elements_at_0_K_eV": {"Mn": -1.7, "Cu": -0.17}, "in_equilibrium_with": ["the phases into which the crystal would decompose, in its place", "solid CuBS₂ from the Materials Project", "solid Cu₃BSe₄ from Alexandria", "solid CuB₄S₂ from our own calculations", "solid CuMn₂Se₄ (structure by analogy)"]}, "unpaired_electrons": {"+1": 5, "0": 4, "-2": 0, "-3": 1}, "capture_of_a_carrier": {"charge_before": 0, "captures": "hole", "zero_phonon_line_eV": 1.72, "relaxation_energy_eV": 0.1, "mean_phonon_energy_meV": null, "huang_rhys_factor": null, "classical_barrier_to_nonradiative_capture_eV": null, "emission_peak_if_radiative_eV": 1.62, "emission_width_at_300_K_eV": 0.17}}, "structure": {"cell": {"a": 7.272, "b": 7.272, "c": 5.846, "beta": 127.08}, "sites": [["Cu", "4a", 0, 0.137, 0], ["B", "4a", 0.0228, 0.385, 0.5011], ["Se", "4a", 0.165, 0.1479, 0.7502], ["S", "4a", 0.1161, 0.4019, 0.2516]], "relaxed_in": "r²SCAN", "starting_structure": "a calculated one from the Open Quantum Materials Database"}, "ground_state": {"method": "r²SCAN", "program": "our DFT code", "energy_above_hull_meV_per_atom": 35, "magnetic_order": "none"}, "notes_on_the_results": {"notes": ["Aligned by the mean electrostatic potential, HSE06's valence-band top lies 0.62 eV below r²SCAN's, and its conduction-band bottom 0.09 eV above r²SCAN's, whose gap is 1.66 eV with the supercell's settings. Unless it is said below, a deep level stays put while those edges move, so its depth changes by that edge's shift.", "At a charge of +1, with five unpaired electrons and 94% of the atoms' spin on one Mn, it has 2 S at 2.37 Å and 2 Se at 2.47 Å, where Cu had 2 S at 2.26 Å and 2 Se at 2.39 Å. At a charge of 0, with four unpaired electrons and 96% of the atoms' spin on one Mn, it has 2 S at 2.31 to 2.34 Å and 2 Se at 2.44 to 2.47 Å, where Cu had 2 S at 2.26 Å and 2 Se at 2.39 Å. At a charge of −3, with one unpaired electron and 77% of the atoms' spin on one Mn, it has 2 B at 2.00 to 2.10 Å, 2 S at 2.28 to 2.37 Å, 2 Se at 2.39 to 2.45 Å and 1 Cu at 2.62 Å, where Cu had 2 S at 2.26 Å and 2 Se at 2.39 Å, and lies 0.3 Å off the site, and 2 B atoms have moved 1.3 to 1.6 Å towards the defect's site.", "These energies put the crystal 35 meV per atom above its competing phases of other formulas, so it is taken as level with them, which narrows the chemical potentials' range or fixes them.", "At a charge of 0 the defect can capture a hole from the valence-band top, which frees 1.72 eV. The atoms then move, by 1.0 amu^½ Å in mass-weighted distance, and give 0.10 eV to phonons, so the emission peaks at 1.62 eV. Of that relaxation, 0.02 eV is the correction for the cell's size, mostly for the ions' polarisation beyond it. The motion and its forces are only those within the cell. They relax too little within the cell for the phonons' energy to be told from noise, but by a classical estimate the band is 0.17 eV wide at half its height at 300 K. As it came, that energy is 46 meV, for a Huang–Rhys factor of 2.1, which is only for information. The two states' parabolas cross 6.9 eV up, which is the classical barrier to capture without light. Any error in HSE06's gap passes into these energies. This isn't the light of a transition within Mn's own d or f shells, which wasn't calculated. With so little relaxation the barrier can't be told from noise either. In our tests in GaN, this method's emission peaks were 0.15 to 0.9 eV too low.", "At a charge of +3 at least one starting structure didn't settle, or rearranged the whole cell, and is left out. Where Mn has a partly filled d or f shell, its levels are less sure, since r²SCAN misplaces such a shell.", "The closed shell at a charge of −2 came out unstable beside a stable open one, from whose structure it wasn't started. So a lower form or spin of it may have been missed, and its energy and levels aren't settled.", "These numbers aren't settled, and are only for information. The charges that came out stable are +1, 0 and −3. With the Fermi level at the valence-band top, the formation energy came out at 7.43 eV at a charge of −2.", "With the Fermi level at the valence-band top, the formation energy is 2.89 eV at a charge of +2. By these runs that charge is never stable, and in a larger cell the defect may not keep it.", "Elemental Mn is taken as antiferromagnetic, body-centred cubic δ-Mn. That came out below α-Mn, the real form at room temperature, in the collinear magnetic orders that we calculated.", "The size correction reaches 2.2 eV, so the energy at a charge of −4 is less sure. Its structure at a charge of −2 isn't described here, and may differ by bonds that are broken or made. Only the nearest neighbours are listed, so longer bonds may be left out.", "At one or more charges, the potentials at the distant atoms, on which the correction for the supercell's size is aligned, disagree among themselves. So that correction is unusually uncertain there, and the values that it's likeliest to spoil aren't given."]}, "run_times": {"this_property": ["Our DFT code, r²SCAN single point (8 atoms, 75 k-points): 12 s on 4 vCPUs (AMD EPYC).", "Our DFT code, HSE06 single point with band energies (8 atoms, 75 k-points, bands at 2 k-points): 49 s on 16 vCPUs (AMD EPYC).", "Our DFT code, r²SCAN single point with band energies (8 atoms, 150 k-points, bands at 4 k-points): 15 s on 4 vCPUs (AMD EPYC).", "Our DFT code, r²SCAN DFPT Γ-point phonons, permittivity and Born charges with their ground state (8 atoms, 120 k-points, further k-points of its own for the field's response): 44 s on 16 vCPUs (AMD EPYC).", "pydefect, finite-size charge corrections, 56 runs: 2 to 4 s each on 4 vCPUs, summing to 2.3 min.", "Its runs, timed or not, include those on the perfect crystal, and any on an element, but not those behind its hull of competing phases."]}}